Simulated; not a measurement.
{"formula": "Al2CO", "space_group": "R-3m", "property": "dielectric response", "method": {"name": "r²SCAN perturbation theory, at 0 K", "program": "dft", "known_error": "In our tests against measurements, in r²SCAN, electronic permittivities of main-group and closed-shell compounds were typically 4% too high (65 crystals), and static ones under 20 were 4% off (85, mostly measured at room temperature)."}, "notes": ["In our tests on crystals that have gaps under 1.5 eV and no Pb or Bi, the electronic permittivity was up to 40% off.", "The indices and the reflectance, at normal incidence, hold well below the gap and above the vibrations, and the polarisability is by Clausius and Mossotti's relation. A single permittivity is a mean over directions, and the single index and the reflectance follow from the mean electronic permittivity. The principal indices are listed lowest first, and the birefringence is their spread.", "Tensors have x along a and y in the plane of a and b, and a Born tensor is that of the atom at its site's listed position, with a row for each direction of the field. An element's sites are numbered in the structure's order.", "The listed frequencies are harmonic, at Γ and transverse, with each degenerate set given once. Stability away from Γ wasn't calculated.", "The remaining notes are on the crystal's structure and ground state.", "The gap in r²SCAN is typically 20 to 30% too narrow, by our tests."], "caution": "Some of these results are doubtful; see the notes after them.", "structure": {"cell": {"a": 3.063, "c": 29.256}, "sites": [["Al", "3a", 0, 0, 0], ["Al", "3b", 0, 0, 0.5], ["Al", "6c", 0, 0, 0.2374], ["C", "6c", 0, 0, 0.1225], ["O", "6c", 0, 0, 0.3019]], "relaxed_in": "r²SCAN", "starting_structure": "a calculated one from the Alexandria database"}, "values": {"static_permittivity": 14.5, "electronic_permittivity": 5.38, "ionic_permittivity": 9.1, "refractive_index": 2.32, "principal_refractive_indices": [2.232, 2.363, 2.363], "birefringence": 0.131, "reflectance_below_the_gap": 0.158, "electronic_polarisability_Å3_per_formula_unit": 5.61, "static_permittivity_tensor": [[15.2, 0, 0], [0, 15.2, 0], [0, 0, 13.0]], "electronic_permittivity_tensor": [[5.58, 0, 0], [0, 5.58, 0], [0, 0, 4.98]], "born_charges_e": [{"site": "Al1", "mean": 3.51, "tensor": [[3.15, 0, 0], [0, 3.15, 0], [0, 0, 4.23]]}, {"site": "Al2", "mean": 2.61, "tensor": [[2.97, 0, 0], [0, 2.97, 0], [0, 0, 1.9]]}, {"site": "Al3", "mean": 2.4, "tensor": [[2.48, 0, 0], [0, 2.48, 0], [0, 0, 2.24]]}, {"site": "C", "mean": -3.02, "tensor": [[-3.56, 0, 0], [0, -3.56, 0], [0, 0, -1.93]]}, {"site": "O", "mean": -2.45, "tensor": [[-1.98, 0, 0], [0, -1.98, 0], [0, 0, -3.38]]}], "infrared_active_frequencies_cm-1": [154, 291, 338, 365, 490, 610, 717, 741], "permittivity_that_each_adds": [0.1, 2.26, 0.0, 1.92, 2.48, 0.16, 2.15, 0.02], "other_optical_frequencies_cm-1": [202, 384, 401, 688, 729, 786], "highest_polar_longitudinal_frequency_cm-1": 931}, "measured": ["Measured on Al2OC (hexagonal, P63mc): refractive index 2.11 (at 589 nm, in the basal plane)."], "ground_state": {"method": "r²SCAN", "program": "dft", "energy_above_hull_meV_per_atom": 85, "magnetic_order": "none"}, "notes_on_the_results": {"notes": ["The k-mesh may be coarse for the vibrations. It wasn't refined further, since a small error in their forces would change the static permittivity by under 4%.", "The least direct gap is only 1.21 eV in r²SCAN, whose gaps are usually too narrow, so the electronic permittivity and the figures that grow with it may be too large. In our tests r²SCAN's ε∞ was 7% above measurement in GaAs, but 29% in Cu₂O, whose band edge has d states.", "Of the 9.10 that the ions add to the mean permittivity, 2.48 comes from the vibration at 490 cm⁻¹ (kinetic energy 43% Al, 33% O and 24% C), 2.26 from that at 291 cm⁻¹ (93% Al) and 2.15 from that at 717 cm⁻¹ (72% C and 28% Al). The lowest vibration that adds 0.1 or more is at 154 cm⁻¹ (72% Al and 22% O), and adds 0.10. The polar vibrations' mean frequency, weighted by what each adds and taken over inverse squares, is 388 cm⁻¹.", "The lowest optical vibration's kinetic energy is 72% Al and 22% O, and the highest one's 46% O, 29% Al and 25% C.", "The structure's symmetry forbids piezoelectricity."]}, "run_times": {"this_property": ["r²SCAN DFPT Γ-point phonons, permittivity and Born charges with their ground state (8 atoms, 338 k-points, further k-points of its own for the field's response): 45 s on 4 vCPUs (Intel Xeon 6975P-C)."]}}